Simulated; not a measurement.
{"formula": "Ba(O2)3", "space_group": "C2/c", "property": "surface energy and band edges", "of": {"face": "(3 1 0)", "termination": "BaO, with O at 0.24 Å beneath it as cut"}, "method": {"name": "r²SCAN on a slab", "program": "dft"}, "notes": ["The cut breaks 12.4 Ba–O (2.86 to 3.07 Å) bonds per nm², for the two new faces together.", "The slab is bare and stoichiometric. A learned potential (PET-OMat) chose its cut and starting positions, from which r²SCAN relaxed it, with its middle held.", "The remaining notes are on the crystal's structure and ground state.", "Where the moments lie on non-metals, the gap in r²SCAN can be far narrower than a hybrid functional's.", "r²SCAN can choose the wrong magnetic order, or give one to a crystal that really has none."], "caution": "Some of these results are doubtful; see the notes after them.", "values": {"surface_energy_J_per_m2": null, "ionisation_energy_eV": null, "electron_affinity_eV": null}, "structure": {"cell": {"a": 9.587, "b": 5.94, "c": 8.001, "beta": 91.49}, "sites": [["Ba", "4e", 0, 0.2202, 0.25], ["O", "8f", 0.0429, 0.4344, 0.9582], ["O", "8f", 0.1601, 0.0601, 0.533], ["O", "8f", 0.2083, 0.1531, 0.6643]], "relaxed_in": "r²SCAN", "starting_structure": "a calculated one from the Materials Project", "slab": {"atoms": 70, "thickness_A": 14.1, "surface_cell": {"a": 8.0, "b": 10.12, "gamma": 89.3}}}, "ground_state": {"method": "r²SCAN", "program": "dft", "energy_above_hull_meV_per_atom": 76, "magnetic_order": "ferromagnetic"}, "notes_on_the_results": {"notes": ["More than 3.5 Å below the face, neighbouring atoms move 0.9 Å against each other as the slab relaxes, so it may no longer be a piece of this crystal. So its figures are unreliable, and none is given as a value.", "The remaining notes are on the crystal's structure and ground state.", "Another structure of this formula, one from the Materials Project in space group Pbca, lies 5 meV per atom below the crystal."], "on_the_method": {"known_error": "None applies, since it gives no value."}}, "run_times": {"this_property": ["The learned potential PET-OMat, first guess at the structure, which DFT may not use (14 atoms): 15 s on 4 vCPUs (Intel Xeon).", "The learned potential PET-OMat, screening and relaxations of candidate slabs, 4 runs: from 2.5 min (at most 96 atoms, 1 face) to 13 min (at most 96 atoms, 15 faces) on 16 vCPUs (Intel Xeon), summing to 24 min.", "r²SCAN relaxation in a fixed cell, 13 runs (spin-polarised, cell with vacuum): from 10 min (42 atoms, 12 k-points, 13 steps) to 2.7 h (98 atoms, 20 k-points, 16 steps) on 16 vCPUs, summing to 16 h.", "r²SCAN relaxation in a fixed cell, 4 runs (spin-polarised, cell with vacuum): from 3.4 h (112 atoms, 21 k-points, 37 steps) to 5.5 h (112 atoms, 21 k-points, 29 steps) on 32 vCPUs (AMD EPYC), summing to 18 h.", "r²SCAN single point, 11 runs (spin-polarised): from 18 s (14 atoms, 140 k-points) to 40 min (112 atoms, 10 k-points, cell with vacuum) on 16 vCPUs, summing to 2.1 h.", "r²SCAN single point, 9 runs (spin-polarised, cell with vacuum): from 13 min (70 atoms, 40 k-points) to 2.3 h (112 atoms, 40 k-points) on 32 vCPUs, summing to 8.9 h.", "r²SCAN relaxation in a fixed cell, unconverged, 4 runs (70 atoms, spin-polarised, cell with vacuum): from 89 min (9 k-points, 50 steps) to 3.7 h (20 k-points, 50 steps) on 16 vCPUs (AMD EPYC), summing to 11 h.", "r²SCAN relaxation in a fixed cell, with its SCF unconverged (70 atoms, 9 k-points, spin-polarised, cell with vacuum, 4 steps): 26 min on 16 vCPUs (Intel Xeon).", "r²SCAN single point with band energies, 2 runs (spin-polarised, cell with vacuum): 20 min (98 atoms, 42 k-points, bands at 17 k-points) and 80 min (112 atoms, 40 k-points, bands at 22 k-points) on 32 vCPUs (AMD EPYC).", "r²SCAN single point with band energies, 2 runs (14 atoms, bands at 1 k-point, spin-polarised): 11 s (36 k-points) and 17 s (75 k-points) on 4 vCPUs (AMD EPYC).", "HSE06 single point with band energies (14 atoms, 36 k-points, bands at 4 k-points, spin-polarised): 2.0 min on 16 vCPUs (AMD EPYC).", "HSE06 single point, unfinished (70 atoms, 8 k-points, spin-polarised, cell with vacuum): 5.1 h on 32 vCPUs (AMD EPYC).", "Together these used 1563 vCPU-hours.", "These runs were for 6 cuts of its faces together."]}}